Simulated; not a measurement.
{"formula": "Zn2(O2)(SeO4)2", "space_group": "P2_1/c", "property": "electronic permittivity and Born charges", "method": {"name": "HSE06 perturbation theory, with the ions held, on the structure from r²SCAN, in its magnetic order", "program": "dft", "known_error": "In our tests of HSE06 on 15 magnetic insulators, beside four in which it gave no value or didn't finish, the electronic permittivity was typically 6% from the measured one, and no crystal's mean error was much over 10%, except in two compounds of Eu, whose values were 20 and 51% too high."}, "notes": ["The indices and the reflectance, at normal incidence, hold well below the gap and above the vibrations, and the polarisability is by Clausius and Mossotti's relation. A single permittivity is a mean over directions, and the single index and the reflectance follow from the mean electronic permittivity. The principal indices are listed lowest first, and the birefringence is their spread.", "Tensors have x along a and y in the plane of a and b, and a Born tensor is that of the atom at its site's listed position, with a row for each direction of the field. An element's sites are numbered in the structure's order.", "The structure's stability wasn't tested in HSE06.", "The remaining notes are on the crystal's structure and ground state.", "Where the moments lie on non-metals, the gap in r²SCAN can be far narrower than a hybrid functional's.", "r²SCAN can choose the wrong magnetic order, or give one to a crystal that really has none."], "caution": "The crystal's structure or ground state is in some doubt; see the notes after the results.", "values": {"electronic_permittivity": 2.58, "refractive_index": 1.61, "principal_refractive_indices": [1.596, 1.606, 1.621], "birefringence": 0.025, "reflectance_below_the_gap": 0.054, "electronic_polarisability_Å3_per_formula_unit": 16.8, "electronic_permittivity_tensor": [[2.58, 0, 0.01], [0, 2.63, 0], [0.01, 0, 2.55]], "born_charges_e": [{"site": "Zn", "mean": 2.38, "tensor": [[2.4, 0.07, -0.23], [-0.08, 2.45, -0.1], [0.23, -0.18, 2.31]]}, {"site": "Se", "mean": 3.42, "tensor": [[3.45, 0.16, 0.37], [-0.29, 3.31, 0.61], [-0.38, -0.38, 3.49]]}, {"site": "O1", "mean": -1.45, "tensor": [[-2.12, 0.33, 0.47], [0.41, -1.07, -0.28], [0.55, -0.09, -1.16]]}, {"site": "O2", "mean": -1.42, "tensor": [[-0.93, -0.02, -0.05], [0.01, -1.29, 0.37], [0, 0.69, -2.05]]}, {"site": "O3", "mean": -1.46, "tensor": [[-0.93, -0.08, 0.04], [-0.24, -2.27, 0.74], [0.11, 0.5, -1.18]]}, {"site": "O4", "mean": -1.45, "tensor": [[-1.83, 0.42, -0.59], [0.42, -1.11, 0.29], [-0.53, 0.15, -1.42]]}, {"site": "O5", "mean": -0.02, "tensor": [[-0.04, 0.01, -0.01], [0, -0.02, 0.01], [0.01, 0.01, 0]]}]}, "structure": {"cell": {"a": 5.469, "b": 8.706, "c": 10.029, "beta": 121.5}, "sites": [["Zn", "4e", 0.1134, 0.2368, 0.0828], ["Se", "4e", 0.2455, 0.5993, 0.2621], ["O", "4e", 0.0111, 0.5931, 0.3177], ["O", "4e", 0.1716, 0.7407, 0.1372], ["O", "4e", 0.2397, 0.0651, 0.6828], ["O", "4e", 0.4317, 0.1311, 0.0861], ["O", "4e", 0.4766, 0.5676, -0.0004]], "relaxed_in": "r²SCAN", "starting_structure": "a calculated one from the Alexandria database"}, "ground_state": {"method": "r²SCAN", "program": "dft", "energy_above_hull_meV_per_atom": 46, "magnetic_order": "ferromagnetic", "kind_of_order_is_decided_in_this_method": false}, "notes_on_the_results": {"notes": ["The remaining notes are on the crystal's structure and ground state.", "The magnetic order is undecided, since the lowest states are too close to rank with confidence."]}, "run_times": {"this_property": ["HSE06 single point (28 atoms, 12 k-points, spin-polarised): 49 s on 16 vCPUs (Intel Xeon).", "HSE06 DFPT permittivity and Born charges with their ground state (28 atoms, 12 k-points, further k-points of its own for the field's response, spin-polarised): 11 min on 32 vCPUs (Intel Xeon).", "Together these used 6.3 vCPU-hours."]}}